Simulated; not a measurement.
{"reaction": "Zr(OtBu)4 → Zr(OtBu)3 + OtBu", "what": "Loss of OtBu from tetrakis(tert-butoxo)zirconium as a radical, in the gas", "ligands": {"OtBu": "tert-butoxo"}, "about": "Each species is calculated as one uncharged molecule in vacuum, in its lowest form found, whatever its form in a real solid, liquid or vapour. Molecules are chosen to fill series, and some have never been made.", "series": ["Loss of OtBu from M(OtBu)4 as a radical, in the gas", "Loss of X from ZrX4 as a radical, in the gas", "Loss of OtBu from Zr(OtBu)3Z as a radical, in the gas", "Loss of OtBu from Zr(OtBu)Z3 as a radical, in the gas", "Loss of OtBu from Zr(OtBu)ₙCp₄₋ₙ as a radical, in the gas"], "method": {"program": "The DFT code, in Gaussian basis sets, with all electrons and scalar relativity (X2C).", "structures": "Shapes, conformers and spins were searched with the learned potential OrbMol-v2. The lowest few of each spin were then relaxed in PBE0-D3(BJ), which also gave the harmonic vibrations. That used x2c-TZVPPall on C and H, and the energies' basis on other atoms.", "energies": "Single points on those structures, each with a search for lower electronic states, in x2c-TZVPPall (quadruple zeta from K on) with added diffuse functions, and with no counterpoise correction. Open shells are unrestricted, and so is a singlet where that lowers it. Each species has the spin that is lowest in ωB97M-V, which is the main method. ωB97M(2) is a double hybrid. Its second-order term can fail badly for a partly filled d shell, above all in the first row.", "thermal_terms": "An ideal gas at 1 bar, of rigid rotors with PBE0-D3(BJ)'s unscaled harmonic vibrations. The entropy of modes under about 100 cm⁻¹ is damped by Grimme's formula. Only one conformer counts, so entropies and free energies of floppy molecules are rough. All the methods share these terms, and the spin–orbit shift.", "charges_and_bond_orders": "Intrinsic charges and spin populations come from the DFT code's own form of intrinsic atomic orbitals, and bond orders are Wiberg–Mayer indices in similar orbitals.", "spin_orbit_coupling": "Its shift is that of self-consistent two-component PBE0, in a triple-zeta basis with spin–orbit core potentials on heavy atoms. A light degenerate radical has its first-order lowering instead, and a free F, Cl or Br atom has its hydride's shift plus that lowering (an atom's from the DFT code's built-in PBE atom)."}, "check_against_measurements": "This reaction counts as unchecked, as the check had too few cases like it. On 30 measured transition metals' bond enthalpies (nearly all to F, Cl or methyl, and none of them to Zr or Hf), ωB97M-V is off by a mean of 18 kJ/mol (4.8%), and passes the marks that were set beforehand.", "check_of_the_search": "Of 139 random reactions that were searched again, with 2.5 times the effort and other random starts, 0 of 263 species and 2 of 32 saddles came out over 4 kJ/mol lower. The largest fall in a barrier was 41 kJ/mol (13%). The reaction enthalpies moved by a mean of 0.1 kJ/mol (0.04%). That leaves out 1 whose repeat hadn't ended.", "products_less_reactants": {"enthalpy_at_298_K_kJ_per_mol": {"ωB97M-V": 484.9, "PBE0-D3(BJ)": 467.5, "r²SCAN-D4": 459.2, "ωB97M(2)": 486.0}, "agreement": "The 4 values agree on its sign. They span 27 kJ/mol, or 6% of ωB97M-V's.", "its_parts_kJ_per_mol": {"ωB97M-V electronic energy": 493.8, "spin–orbit shift": -0.8, "PBE0-D3(BJ) zero-point energy": -7.5, "heating to 298 K": -0.6}, "PBE0-D3(BJ)_entropy_at_298_K_J_per_mol_K": 190, "ωB97M-V_Gibbs_energy_at_1_bar_kJ_per_mol": {"298 K": 428, "500 K": 386, "700 K": 345}, "D3(BJ)_dispersion's_part_of_PBE0's_value_kJ_per_mol": 22.0}, "the_broken_bond_in_PBE0-D3(BJ)": {"ligand": "OtBu", "distances_Å": {"Zr–O": 1.925}, "bond_order": 0.95, "relaxed_force_constant_N_per_m": 375, "ligand's_intrinsic_charge_e": -0.39, "ligand's_Bader_charge_e": -0.66, "electronic_energy_to_part_the_unrelaxed_fragments_kJ_per_mol": 507, "their_relaxation_afterwards_kJ_per_mol": {"the rest": -26, "the ligand": -5}}, "ceilings_on_the_rate": {"method": "A rough ceiling, as no path was searched: the equilibrium constant, times the rate at which the two products would rejoin if every collision of hard spheres 5 Å across did so, and at most kT/h. A barrier to rejoining, a change of spin or the need to line up makes the real rate lower, perhaps by powers of ten. It's the forward rate alone, in the high-pressure limit, so a small molecule at a reactor's pressure can be far slower, and a surface far faster. The rates aren't checked against measurements, and an error of 10 kJ/mol changes one 8-fold at 300 °C. The methods share their entropies, whose error can be tenfold too, and isn't in the spread.", "200 °C": {"log10_of_the_rate_per_s": {"ωB97M-V": -33.6, "PBE0-D3(BJ)": -31.7, "r²SCAN-D4": -30.7, "ωB97M(2)": -33.7}, "spread_across_methods_in_powers_of_ten": 3.0, "in_ωB97M-V": {"set_by": "the products' parting", "ΔH_kJ_per_mol": 483, "log10_of_the_prefactor_of_exp(−ΔH/RT)_per_s": 19.8}}, "300 °C": {"log10_of_the_rate_per_s": {"ωB97M-V": -24.2, "PBE0-D3(BJ)": -22.6, "r²SCAN-D4": -21.8, "ωB97M(2)": -24.3}, "spread_across_methods_in_powers_of_ten": 2.4, "in_ωB97M-V": {"set_by": "the products' parting", "ΔH_kJ_per_mol": 482, "log10_of_the_prefactor_of_exp(−ΔH/RT)_per_s": 19.7}}, "400 °C": {"log10_of_the_rate_per_s": {"ωB97M-V": -17.6, "PBE0-D3(BJ)": -16.2, "r²SCAN-D4": -15.6, "ωB97M(2)": -17.6}, "spread_across_methods_in_powers_of_ten": 2.1, "in_ωB97M-V": {"set_by": "the products' parting", "ΔH_kJ_per_mol": 481, "log10_of_the_prefactor_of_exp(−ΔH/RT)_per_s": 19.7}}}, "species": [{"species": "Zr(OtBu)4", "name": "tetrakis(tert-butoxo)zirconium", "formula": "C16H36O4Zr", "spin": "singlet", "starts_relaxed": {"by the learned potential": 48, "by DFT, until clearly higher": 2}, "in_PBE0-D3(BJ)": {"bonds_to_the_centre": [{"ligand": "OtBu", "count": 4, "distances_Å": {"Zr–O": 1.925}, "bond_order": 0.95, "relaxed_force_constant_N_per_m": 375, "ligand's_intrinsic_charge_e": -0.39}], "angles_degrees": {"O–Zr–O": [109, 110]}, "centre's_charge_e": {"intrinsic": 1.57, "Bader": 2.64}, "dipole_moment_D": 0.11, "highest_filled_level_eV": -7.36, "orbital_gap_eV": 7.01, "zero_point_energy_kJ_per_mol": 1315.2, "entropy_at_298_K_J_per_mol_K": 830, "strongest_harmonic_infrared_bands_[cm⁻¹,km/mol]": [[541, 213], [1068, 1450], [1227, 1169], [3046, 225], [3132, 631]], "atoms_Å": "Zr 0.000 0.000 0.000; C -2.573 0.757 3.046; C -1.778 -0.510 2.765; C -2.715 -1.685 2.515; C -0.833 -0.816 3.919; O -1.012 -0.303 1.610; H -3.195 0.643 3.937; H -3.220 0.990 2.199; H -1.896 1.599 3.202; H -3.331 -1.891 3.392; H -2.139 -2.580 2.276; H -3.374 -1.466 1.672; H -0.249 -1.712 3.699; H -1.384 -0.980 4.847; H -0.141 0.015 4.068; C -1.108 2.570 -2.963; C -1.022 2.807 -1.461; C 0.007 3.885 -1.148; C -2.385 3.189 -0.900; O -0.612 1.615 -0.849; H -1.434 3.471 -3.486; H -0.132 2.276 -3.353; H -1.817 1.768 -3.176; H 0.080 4.032 -0.069; H -0.265 4.836 -1.610; H 0.989 3.586 -1.519; H -3.111 2.401 -1.110; H -2.322 3.317 0.182; H -2.745 4.120 -1.341; C -1.286 -3.599 -1.440; C -0.394 -2.553 -2.095; C -1.039 -2.022 -3.368; C 0.982 -3.133 -2.393; O -0.239 -1.484 -1.202; H -2.259 -3.165 -1.199; H -1.441 -4.454 -2.101; H -0.831 -3.954 -0.514; H -2.013 -1.584 -3.142; H -0.410 -1.248 -3.813; H -1.179 -2.819 -4.101; H 0.913 -3.973 -3.088; H 1.624 -2.369 -2.834; H 1.449 -3.483 -1.471; C 3.471 0.103 2.177; C 3.229 0.372 0.698; C 4.028 -0.600 -0.161; C 3.589 1.811 0.351; O 1.867 0.181 0.431; H 4.522 0.240 2.436; H 2.872 0.783 2.785; H 3.183 -0.921 2.424; H 3.828 -0.418 -1.218; H 5.100 -0.491 0.014; H 3.741 -1.627 0.070; H 3.387 2.004 -0.705; H 4.645 2.011 0.544; H 2.990 2.502 0.946"}}, {"species": "Zr(OtBu)3", "name": "tris(tert-butoxo)zirconium", "formula": "C12H27O3Zr", "spin": "doublet", "⟨S²⟩_in_ωB97M-V": 0.751, "starts_relaxed": {"by the learned potential": 48, "by DFT, until clearly higher": 2}, "in_PBE0-D3(BJ)": {"bonds_to_the_centre": [{"ligand": "OtBu", "count": 3, "distances_Å": {"Zr–O": 1.922}, "bond_order": 1.0, "relaxed_force_constant_N_per_m": 374, "ligand's_intrinsic_charge_e": -0.38}], "angles_degrees": {"O–Zr–O": [120]}, "centre's_charge_e": {"intrinsic": 1.15, "Bader": 2.04}, "centre's_intrinsic_spin_population": 1.04, "dipole_moment_D": 0.09, "highest_filled_level_eV": -4.28, "orbital_gap_eV": 3.15, "zero_point_energy_kJ_per_mol": 986.5, "entropy_at_298_K_J_per_mol_K": 698, "strongest_harmonic_infrared_bands_[cm⁻¹,km/mol]": [[1061, 1063], [1225, 816], [3047, 164], [3132, 201], [3134, 238]], "atoms_Å": "Zr 0.000 0.000 0.000; C 1.552 -1.270 -3.512; C 1.123 -2.107 -2.315; C 0.008 -3.068 -2.705; C 2.310 -2.870 -1.742; O 0.633 -1.245 -1.321; H 2.330 -0.564 -3.218; H 1.942 -1.901 -4.314; H 0.702 -0.704 -3.899; H -0.851 -2.512 -3.085; H -0.312 -3.644 -1.836; H 0.343 -3.762 -3.479; H 2.000 -3.445 -0.868; H 2.727 -3.558 -2.480; H 3.092 -2.173 -1.437; C -0.184 -0.101 4.072; C -0.733 -1.092 3.055; C -0.064 -2.450 3.214; C -2.243 -1.219 3.196; O -0.452 -0.606 1.767; H 0.895 0.010 3.944; H -0.649 0.877 3.934; H -0.379 -0.437 5.093; H -0.254 -2.869 4.203; H -0.444 -3.145 2.463; H 1.016 -2.354 3.080; H -2.513 -1.596 4.185; H -2.718 -0.247 3.054; H -2.635 -1.907 2.444; C -0.934 3.922 0.447; C -0.219 3.241 -0.712; C 1.191 3.791 -0.870; C -1.007 3.410 -2.003; O -0.125 1.867 -0.432; H -1.933 3.501 0.572; H -1.030 4.996 0.273; H -0.377 3.770 1.374; H 1.706 3.278 -1.684; H 1.760 3.637 0.049; H 1.171 4.860 -1.091; H -2.006 2.984 -1.892; H -1.108 4.465 -2.265; H -0.502 2.896 -2.822"}}, {"species": "OtBu", "name": "tert-butoxyl radical", "formula": "C4H9O", "smiles": "CC(C)(C)[O]", "spin": "doublet", "⟨S²⟩_in_ωB97M-V": 0.754}], "run_times": ["search over shapes, conformers and spins, with the learned potential OrbMol-v2, 3 runs (14 to 57 atoms): 17 to 752 s each on 4 vCPUs (AMD EPYC, Intel Xeon).", "PBE0-D3(BJ) relaxations and vibrations, in the DFT code (57 atoms): 741 s on 32 vCPUs (AMD EPYC).", "single points in four functionals, with PBE0's charges and bond orders, in the DFT code (57 atoms): 387 s on 32 vCPUs (AMD EPYC).", "PBE0-D3(BJ) relaxations and vibrations, in the DFT code (43 atoms): 1,375 s on 16 vCPUs (AMD EPYC).", "single points in four functionals, with PBE0's charges and bond orders, in the DFT code (43 atoms): 525 s on 16 vCPUs (AMD EPYC).", "PBE0-D3(BJ) relaxations and vibrations, in the DFT code (14 atoms): 50 s on 4 vCPUs (AMD EPYC).", "single points in four functionals, with PBE0's charges and bond orders, in the DFT code (14 atoms): 85 s on 4 vCPUs (AMD EPYC).", "PBE0 single points without and with spin–orbit coupling, in the DFT code, 2 runs (43 to 57 atoms): 76 to 399 s each on 16 vCPUs (AMD EPYC).", "PBE0 single points without and with spin–orbit coupling, in the DFT code (14 atoms): 50 s on 4 vCPUs (AMD EPYC).", "PBE0-D3(BJ) single points of the two unrelaxed fragments, in the DFT code (43 atoms): 43 s on 16 vCPUs (AMD EPYC)."]}